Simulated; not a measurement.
{"formula": "V3P", "space_group": "P4_2/n", "property": "orbital make-up of the electronic states", "method": {"name": "r²SCAN, with Löwdin's projections of the states", "program": "our DFT code", "known_error": "In our tests on 61 crystals, our DFT code and VASP agreed within 0.05 eV on a centre and 1 point on a share nine times in ten, but another choice of orbitals often changes a share by 10 to 60% of itself, and typically moves a centre by 0.1 eV, or by 0.3 for an early metal's d and 0.7 for a metal's p."}, "notes": ["Our DFT code projects the states on free atoms' orbitals, made orthogonal by Löwdin's method, and our own script averages over energy, so counts and shares are approximate.", "A shell's centre is the mean energy of the middle 80% of its filled states, over all its element's atoms, and its marks are the means around their 10% and 90% points. Its count includes its share of the bonds, so a formally empty shell has one too.", "Energies are from the Fermi level, and states are counted down to −17 eV. A shell may have gaps between its marks, so its centre is a mean and needn't be a level. Weight in a distant band can pull a mark far out, and the centre too.", "Densities of states are of both spins, and are converged to about 5%, except beside narrow peaks and in dips. Those at the Fermi level are averaged over about 0.1 eV, so beside a steep edge they take in its tail.", "The rest of the states lies in shells that aren't named, such as most elements' outer s, or in no orbital, as between the atoms. Most metals' empty p shells aren't projected on, so their neighbours' counts and shares take in part of that weight."], "structure": {"origin_choice": 2, "cell": {"a": 9.289, "c": 4.722}, "sites": [["V", "8g", 0.0342, 0.5555, 0.2397], ["V", "8g", 0.1023, 0.2388, 0.0142], ["V", "8g", 0.1581, 0.6673, 0.73], ["P", "8g", 0.042, 0.2282, 0.5169]], "relaxed_in": "r²SCAN", "starting_structure": "a calculated one from the Materials Project"}, "values": {"filled_shells": {"V 3d": {"electrons_per_atom": 4.0, "centre_eV": -1.84, "lower_mark_eV": -4.8, "upper_mark_eV": -0.4}, "P 3p": {"electrons_per_atom": 3.8, "centre_eV": -5.1, "lower_mark_eV": -6.5, "upper_mark_eV": -3.2}}, "states_at_the_fermi_level_per_eV_per_atom": 0.64, "mean_states_per_eV_per_atom_in_ranges_from_the_fermi_level": {"−1.5 to 0 eV": 0.97, "−0.3 to 0 eV": 0.79, "0 to 0.3 eV": 0.63, "0 to 1.5 eV": 0.94}, "shares_at_the_fermi_level_percent": {"V 3d": 91, "P 3p": 2, "the rest": 7}, "states_at_the_fermi_level_per_eV_per_atom_of_its_element": {"V 3d": 0.78, "P 3p": 0.053}}, "ground_state": {"method": "r²SCAN", "program": "our DFT code", "energy_above_hull_meV_per_atom": 0, "magnetic_order": "none"}, "notes_on_the_results": {"notes": ["Within 1.5 eV of the Fermi level the density of states, per eV and atom and averaged over about 0.1 eV, is highest (1.35) at +1.20 eV. Within 1.5 eV of the Fermi level it is lowest (0.63) at +0.05 eV."]}, "run_times": {"this_property": ["Our DFT code, r²SCAN single point with density of states (32 atoms, 128 k-points, 686-point k-mesh for the density of states): 86 s on 16 vCPUs (AMD EPYC)."]}}